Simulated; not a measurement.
{"formula": "RbNaBeCl4", "space_group": "P2_1/m", "property": "relaxed structure and formation energy", "method": {"name": "r²SCAN+rVV10", "program": "dft"}, "notes": ["A learned potential took the relaxation's first steps, and DFT finished it. No distortion of lower symmetry was looked for, except any that an order of spins or orbitals brings, so the crystal may be unstable against one.", "The hull is built from a list of measured and predicted phases of these elements, in the same method. Most of those were relaxed by a learned potential and then loosely by DFT, which in a few left the potential's cell as it was.", "A label such as Cl1 counts that element's sites, in the structure's order.", "The formation energy is relative to bcc Rb, bcc Na, hcp Be and Cl₂ molecules.", "Our list of phases has no other structure of this formula, so none was compared.", "The gap of a halide in r²SCAN+rVV10 is typically 25 to 35% too narrow, by our tests."], "structure": {"cell": {"a": 6.199, "b": 6.727, "c": 8.69, "beta": 109.93}, "sites": [["Rb", "2e", 0.2134, 0.25, 0.4246], ["Na", "2e", 0.2839, 0.25, 0.9559], ["Be", "2e", 0.6998, 0.25, 0.8144], ["Cl", "2e", 0.8829, 0.25, 0.6594], ["Cl", "2e", 0.9048, 0.25, 0.0492], ["Cl", "4f", 0.5092, 0.508, 0.2285]], "relaxed_in": "r²SCAN+rVV10", "before_relaxation": {"source": "a calculated one from the Alexandria database", "space_group": "P2_1/m", "cell": {"a": 6.498, "b": 6.942, "c": 8.756, "beta": 108.53}, "sites": [["Rb", "2e", 0.2218, 0.25, 0.4277], ["Na", "2e", 0.2836, 0.25, 0.9526], ["Be", "2e", 0.7136, 0.25, 0.8166], ["Cl", "2e", 0.8912, 0.25, 0.6614], ["Cl", "2e", 0.9118, 0.25, 0.047], ["Cl", "4f", 0.4864, 0.5152, 0.2218]]}}, "values": {"formation_energy_eV_per_atom": -2.051, "energy_above_hull_meV_per_atom": 5, "cohesive_energy_eV_per_atom": 3.64, "band_gap_eV": 6.07, "gap_is_direct": true, "least_direct_gap_eV": 6.07, "density_g_per_cm3": 2.53, "volume_Å3_per_atom": 24.34, "magnetic_order": "none", "dimensions_of_bonding": 3, "is_polar": false, "nearest_neighbours_Å": {"Be–Cl": 2.0, "Na–Cl": 2.73, "Rb–Cl": 3.17}, "neighbours": {"Rb": "8 Cl at 3.17 to 3.45 Å [1 more Cl at 3.95 Å]", "Na": "9 Cl (6 at 2.73 to 2.91 and 3 at 3.56 to 3.65 Å) and 2 Be at 3.21 and 3.40 Å", "Be": "4 Cl (1 at 2.00, 2 at 2.03 and 1 at 2.04 Å) [BeCl₄ tetrahedron]", "Cl1": "1 Be at 2.04 Å, 1 Na at 2.91 Å and 3 Rb (1 at 3.35 and 2 at 3.45 Å)", "Cl2": "1 Be at 2.00 Å, 4 Na (1 at 2.73, 2 at 3.56 and 1 at 3.65 Å) and 1 Rb at 3.17 Å", "Cl3": "1 Be at 2.03 Å, 2 Na at 2.88 Å and 2 Rb at 3.34 and 3.38 Å"}, "shortest_distances_of_other_pairs_Å": {"Rb–Be": 3.69}, "lowest_mixture_of_other_formulas": [{"formula": "Na2BeCl4", "space_group": "Pnma", "share_of_atoms": 0.5, "formation_energy_eV_per_atom": -1.972, "structure_is_from": "the Materials Project"}, {"formula": "Rb2BeCl4", "space_group": "Pnma", "share_of_atoms": 0.5, "formation_energy_eV_per_atom": -2.14, "structure_is_by_analogy": true}], "energy_above_that_mixture_meV_per_atom": 5}, "notes_on_the_results": {"notes": ["Through its 9 Cl, Na shares faces with 2 Na and 1 Be, edges with 2 Na and 3 Be, and corners with 4 Na. Through its 4 Cl, Be shares a face with 1 Na, and edges with 3 Na. That count leaves out Rb.", "No moments survive from a start with parallel spins.", "The band gap is direct, at Γ."], "on_the_method": {"known_error": "On compounds with a large volume per atom in our tests, it missed measured formation enthalpies by 0.06 eV per atom and volumes by 1.7% on average. Its competing phases and elements may have used any of our builds. Put on one zero, their energies agreed within 0.13 meV per atom in nine of ten, but about one magnetic run in fifty ended in another state."}}, "run_times": {"relaxation_and_ground_state": ["The learned potential PET-MAD, first guess at the structure, which DFT may not use (14 atoms): 16 s on 4 vCPUs (AMD EPYC).", "r²SCAN+rVV10 single point (14 atoms, 24 k-points, spin-polarised): 21 s on 4 vCPUs (Intel Xeon).", "r²SCAN+rVV10 single point (14 atoms, 120 k-points): 5 s on 16 vCPUs (AMD EPYC).", "r²SCAN+rVV10 relaxation (14 atoms, 24 k-points, 6 steps): 8 s on 16 vCPUs (Intel Xeon).", "r²SCAN+rVV10 single point with band energies (14 atoms, 30 k-points, bands at 86 k-points): 7 s on 16 vCPUs (AMD EPYC).", "r²SCAN+rVV10 single point with band energies (14 atoms, 30 k-points, bands at 5 k-points): 12 s on 4 vCPUs (Intel Xeon).", "Together these used 8.6 vCPU-minutes."]}}